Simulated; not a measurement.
{"formula": "Na3CrZr2S6", "space_group": "C2/m", "property": "band gap", "method": {"name": "HSE06, without phonons or spin–orbit coupling", "program": "dft", "known_error": "In our tests HSE06 and r²SCAN disagreed on which magnets are half-metals, as on Co₂MnSi and Co₂FeSi, and we have no test of one spin's gap against measurement."}, "notes": ["HSE06 exaggerates a metal's splitting of the spins, and can make a half-metal of one that really has no such gap, or no moments.", "The calculation keeps the crystal's symmetry, so it could miss a gap that needs orbitals or charges to order, or atoms to pair.", "The remaining notes are on the crystal's structure and ground state.", "Without a U, r²SCAN can turn an insulating sulfide or selenide with moments into a metal, as r²SCAN did GaV₄S₈ in our tests, though most such metals had no gap in HSE06 either.", "r²SCAN can give a metal moments that are too large, or that the real one lacks, and can choose the wrong order.", "r²SCAN puts the magnetic metals Cr, Fe and Co too low in energy beside many of their compounds, so this crystal's energy above the hull may be too high."], "caution": "The crystal's structure or ground state is in some doubt; see the notes after the results.", "structure": {"cell": {"a": 6.389, "b": 11.157, "c": 6.952, "beta": 107.23}, "sites": [["Na", "2a", 0, 0, 0], ["Na", "4g", 0, 0.3355, 0], ["Cr", "2d", 0, 0.5, 0.5], ["Zr", "4h", 0, 0.1718, 0.5], ["S", "4i", 0.247, 0, 0.7104], ["S", "8j", 0.2434, 0.334, 0.7244]], "relaxed_in": "r²SCAN", "starting_structure": "a calculated one from the Alexandria database"}, "values": {"band_gap_eV": 0.0, "gap_of_one_spin_eV": 1.28}, "ground_state": {"method": "r²SCAN", "program": "dft", "energy_above_hull_meV_per_atom": 35, "band_gap_eV": 0.0, "magnetic_order": "ferromagnetic", "kind_of_order_is_decided_in_this_method": false}, "notes_on_the_results": {"notes": ["It is a half-metal in HSE06: the majority spin has a gap of 1.28 eV, with the Fermi level about 1.0 eV above the gap's lower edge.", "In r²SCAN it is a half-metal too.", "The remaining notes are on the crystal's structure and ground state.", "The magnetic order is undecided, since the lowest states are too close to rank with confidence."]}, "run_times": {"this_property": ["HSE06 single point with band energies, 2 runs (12 atoms, 80 k-points, bands at 7 k-points, spin-polarised): 36 to 90 s each on 16 vCPUs.", "PBEsol+U single point, 2 runs (12 atoms, 18 k-points, spin-polarised): 9 to 10 s each on 4 vCPUs (Intel Xeon).", "PBEsol+U search for the lowest filling of the orbitals (12 atoms, 18 k-points, spin-polarised, light settings): 62 s on 4 vCPUs (Intel Xeon).", "Together these used 39 vCPU-minutes."]}}